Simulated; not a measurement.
{"material": "amorphous In₆₃Sn₂₀Ga₁₇ oxide", "family": "amorphous oxide semiconductors", "design": {"base": "In", "second": "Sn", "second_percent": 20, "third": "Ga", "third_percent": 17, "fourth": null, "fourth_percent": 0}, "nominal_atomic_percent": {"Ga": 6.54, "In": 24.23, "O": 61.54, "Sn": 7.69}, "method": "One cell of this glass, which learned potentials quenched from the melt and DFT then relaxed. One cell's values scatter about the glass's. Springs kept the hot anions from pairing. So fast a quench leaves more disorder than a real glass has, and the composition may really crystallise or unmix. VASP then calculated the cells in r²SCAN+rVV10 at one k-point, without spin. A cell counts as relaxed if no force is over 0.15 eV/Å. A learned potential proposes how the ions follow a strain or a field, and directions in which it slides are pinned. That can leave one cell's modulus a fifth too high. The moduli are Voigt's averages, an upper bound. Neighbours are counted within 1.32 times the cation's usual distance to its three nearest anions, and their means are over the cations. The mean bond length averages each kind of bond's median. The formation energy is from the elements' crystals and molecules, whose runs had their own cutoff and k-meshes, with no correction. The electrons' responses are plain r²SCAN's. ε∞ is from our DFT code, by perturbation theory on a 3×3×3 mesh, with the cells as VASP had relaxed them. The ions' part of κ is VASP's, with Born charges from a finite field at one k-point. The spectrum is VASP's, of independent electrons on a 3×3×3 mesh, with the empty bands raised by HSE06's shift. Tauc's line is fitted where α is 30,000 to 200,000 per cm, and no gap is given where it ends well below the cells' lowest transitions. The index is at 633 nm, from our DFT code's ε∞, with that spectrum's dispersion.", "check_against_measurements": {"summary": "Against measurements on dense films and bulk glasses of oxides and oxynitrides, this method's mean error, and its root-mean-square error in a change, were: density 1% low and 5% (45 cases); Young's modulus 18% low and 21% (29 cases); index 1% high and 3% (34 cases); dielectric constant κ 3% low and 37% (76 cases); Tauc gap 13% low and 23% (31 cases, and 1 with no value). Over amorphous materials of all sorts, they were 1% high and 2% for 50 bond lengths, and 1% high and 13% for 53 coordination numbers. No formation energy or thermal conductivity was compared. Those cases had ε∞ from VASP's finite field at one k-point, so the index and κ with our DFT code's ε∞ haven't been compared with measurements.", "properties": {"density": {"bar": "met", "least_change_taken_as_resolved": "12%"}, "Young's modulus": {"bar": "missed, with an error in a change of 21% (23% among films), against a bar of 11% and 64% for predicting no change", "least_change_taken_as_resolved": "26%"}, "refractive index": {"bar": "missed, with an error in a change of 4.1% among films, against a bar of 3.5% and 19% for predicting no change", "least_change_taken_as_resolved": "7%"}, "dielectric constant κ": {"bar": "missed, with an error in a change of 37% (45% among films), against a bar of 15% and 90% for predicting no change", "least_change_taken_as_resolved": "57%"}, "mean bond length": {"bar": "missed, with an error in a change of 2.7% among films, against a bar of 2% and 22% for predicting no change", "least_change_taken_as_resolved": "4%"}, "mean coordination number": {"bar": "missed, with an error in a change of 13% (15% among films), against a bar of 10% and 69% for predicting no change", "least_change_taken_as_resolved": "17%"}}}, "atoms_in_the_cell": {"Ga": 7, "In": 25, "O": 62, "Sn": 7}, "density_g_per_cm3": 6.706, "youngs_modulus_gpa": 122.368, "mean_coordination": 5.615, "mean_bond_length_angstrom": 2.108, "formation_energy_ev_per_atom": -1.814, "static_dielectric_constant": 15.464, "refractive_index": 2.178, "bulk_modulus_gpa": 123.06, "shear_modulus_gpa": 45.856, "electronic_dielectric_constant": 4.462, "hse06_gap_between_levels_at_gamma_ev": 1.888, "failures": [], "structure_from_the_learned_potential": {"cubic_cell_side_angstrom": 10.878, "positions_angstrom": {"Ga": [[7.826, 7.433, 9.811], [4.605, 3.632, 6.472], [3.282, 2.113, 9.03], [1.829, 4.381, 3.592], [2.228, 5.749, 6.026], [6.356, 9.031, 4.67], [7.77, 2.57, 10.011]], "In": [[2.368, 10.071, 10.194], [4.948, 8.111, 10.852], [0.738, 0.314, 7.059], [7.25, 10.704, 10.757], [4.988, 0.335, 7.499], [10.285, 8.97, 9.797], [2.141, 6.905, 8.849], [1.913, 2.297, 1.508], [6.963, 5.537, 5.094], [5.164, 7.455, 7.218], [8.645, 3.291, 7.195], [5.646, 4.872, 9.024], [0.89, 3.659, 7.294], [9.988, 5.457, 4.279], [10.729, 1.677, 9.98], [5.086, 2.612, 1.179], [3.207, 4.923, 0.211], [10.376, 1.75, 4.395], [6.871, 5.135, 1.748], [2.942, 9.283, 5.644], [1.352, 9.832, 2.281], [3.208, 1.41, 4.463], [8.435, 7.869, 2.078], [8.749, 2.494, 2.011], [10.011, 9.267, 4.618]], "O": [[10.551, 2.197, 6.422], [3.505, 8.419, 9.338], [0.823, 4.675, 5.226], [3.272, 2.788, 10.726], [6.682, 7.529, 5.78], [7.371, 3.407, 5.5], [9.777, 6.501, 0.843], [2.165, 7.764, 2.839], [6.559, 10.27, 8.779], [0.948, 8.68, 0.311], [3.937, 1.321, 2.289], [2.942, 10.307, 3.759], [8.688, 8.593, 8.171], [5.984, 9.631, 1.081], [7.013, 7.005, 0.678], [6.669, 2.942, 2.58], [3.09, 7.295, 6.658], [5.79, 10.858, 3.981], [2.993, 4.05, 2.104], [8.955, 5.286, 6.397], [6.786, 0.727, 6.368], [10.451, 8.378, 2.624], [7.333, 3.8, 8.735], [5.471, 4.46, 0.26], [10.195, 3.651, 8.914], [4.858, 2.536, 5.004], [0.372, 10.69, 9.098], [1.522, 2.067, 8.499], [2.857, 4.067, 6.623], [8.519, 8.979, 10.856], [3.73, 0.344, 9.186], [6.089, 7.096, 9.108], [9.764, 3.483, 3.488], [0.899, 5.729, 7.529], [9.552, 10.616, 6.235], [1.582, 2.457, 3.689], [9.153, 6.253, 9.192], [8.87, 1.264, 0.265], [6.284, 1.669, 10.648], [3.993, 6.665, 1.077], [7.989, 9.017, 3.778], [3.358, 9.542, 1.092], [5.605, 5.623, 3.372], [4.937, 8.446, 3.533], [3.088, 5.581, 4.38], [1.247, 0.528, 0.7], [8.359, 3.976, 0.441], [0.975, 9.494, 5.923], [4.761, 2.571, 8.005], [8.436, 1.134, 3.66], [8.203, 5.978, 3.293], [1.256, 5.838, 10.682], [0.577, 5.401, 2.693], [3.631, 5.404, 9.108], [10.182, 7.332, 5.407], [2.951, 0.565, 6.391], [8.677, 1.436, 8.554], [0.15, 3.18, 0.58], [0.099, 10.859, 3.581], [4.944, 9.395, 6.316], [0.452, 8.015, 8.356], [5.528, 5.223, 6.807]], "Sn": [[4.593, 10.232, 2.47], [10.131, 4.885, 10.558], [8.113, 10.587, 7.546], [3.971, 6.755, 3.057], [9.944, 6.88, 7.34], [0.74, 7.015, 1.563], [6.734, 1.77, 4.491]]}}, "structure_relaxed_by_dft": {"cubic_cell_side_angstrom": 10.866, "positions_angstrom": {"Ga": [[7.825, 7.418, 9.788], [4.601, 3.629, 6.447], [3.283, 2.121, 9.01], [1.831, 4.38, 3.596], [2.22, 5.736, 6.033], [6.346, 9.036, 4.685], [7.773, 2.575, 9.992]], "In": [[2.378, 10.06, 10.174], [4.965, 8.092, 10.839], [0.74, 0.299, 7.056], [7.244, 10.697, 10.728], [4.98, 0.328, 7.48], [10.279, 8.966, 9.8], [2.141, 6.908, 8.837], [1.915, 2.296, 1.512], [6.954, 5.541, 5.094], [5.158, 7.46, 7.224], [8.623, 3.278, 7.176], [5.63, 4.854, 9.001], [0.868, 3.65, 7.297], [9.97, 5.459, 4.277], [10.731, 1.671, 9.984], [5.077, 2.608, 1.166], [3.204, 4.925, 0.211], [10.369, 1.766, 4.391], [6.862, 5.132, 1.75], [2.933, 9.251, 5.607], [1.355, 9.829, 2.273], [3.194, 1.401, 4.46], [8.41, 7.885, 2.075], [8.741, 2.496, 2.0], [10.02, 9.26, 4.617]], "O": [[10.514, 2.195, 6.424], [3.526, 8.411, 9.316], [0.81, 4.66, 5.225], [3.258, 2.793, 10.711], [6.679, 7.522, 5.786], [7.337, 3.402, 5.498], [9.756, 6.501, 0.854], [2.16, 7.756, 2.856], [6.538, 10.23, 8.765], [0.969, 8.661, 0.306], [3.921, 1.319, 2.273], [2.945, 10.292, 3.746], [8.664, 8.562, 8.156], [5.996, 9.625, 1.085], [6.991, 7.001, 0.676], [6.66, 2.929, 2.569], [3.086, 7.289, 6.662], [5.789, 10.854, 3.96], [3.005, 4.056, 2.107], [8.935, 5.279, 6.392], [6.775, 0.696, 6.337], [10.434, 8.389, 2.611], [7.332, 3.811, 8.715], [5.463, 4.461, 0.253], [10.172, 3.624, 8.925], [4.844, 2.524, 4.982], [0.374, 10.675, 9.092], [1.514, 2.059, 8.492], [2.841, 4.039, 6.627], [8.509, 8.974, 10.846], [3.736, 0.348, 9.174], [6.087, 7.074, 9.092], [9.746, 3.495, 3.476], [0.887, 5.716, 7.54], [9.553, 10.596, 6.236], [1.576, 2.458, 3.688], [9.16, 6.234, 9.187], [8.875, 1.26, 0.266], [6.281, 1.668, 10.632], [3.977, 6.668, 1.078], [7.991, 9.011, 3.797], [3.363, 9.529, 1.081], [5.596, 5.614, 3.375], [4.933, 8.436, 3.53], [3.094, 5.574, 4.392], [1.244, 0.532, 0.692], [8.351, 3.983, 0.44], [0.974, 9.457, 5.931], [4.776, 2.571, 7.992], [8.439, 1.136, 3.656], [8.189, 5.99, 3.287], [1.249, 5.832, 10.67], [0.58, 5.407, 2.694], [3.622, 5.406, 9.096], [10.189, 7.321, 5.4], [2.937, 0.552, 6.386], [8.646, 1.416, 8.539], [0.153, 3.184, 0.601], [0.132, 10.86, 3.598], [4.937, 9.386, 6.291], [0.452, 8.015, 8.354], [5.507, 5.23, 6.787]], "Sn": [[4.594, 10.222, 2.458], [10.126, 4.882, 10.558], [8.096, 10.56, 7.529], [3.965, 6.746, 3.058], [9.933, 6.876, 7.333], [0.734, 7.016, 1.565], [6.725, 1.77, 4.468]]}}, "run_times": ["r²SCAN response to a field in our DFT code, 4 runs (99 to 104 atoms): 28 to 37 s each on one H100."]}